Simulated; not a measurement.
{"material": "amorphous Hf₀.₈Al₀.₂O₁.₉ on monolayer WSe₂", "family": "amorphous insulators on monolayer channels", "design": {"channel": "WSe2", "host": "Hf", "guest": "Al", "share": 0.2, "nitrogen": 0}, "what": "one periodic stack of amorphous Hf₀.₈Al₀.₂O₁.₉ and monolayer WSe₂, with two interfaces", "formula": "Al8Hf32W12H8O80Se24", "method": "A stack is periodic, with one perfect trigonal prismatic sheet of 12 formula units between the two faces of a film of the insulator. The film was melted and quenched alone by the learned potential PET-MAD, with every mass set to 25 u, and four hydrogens on each face, which extra anions balance (two H₂O in an oxide). Restraints kept it within 21 Å, the anions apart, and each hydrogen on an anion near its face. That potential, with D3's dispersion, laid the sheet on the film and set the stack's height. Then r²SCAN+rVV10 relaxed its atoms for up to about eight steps at Γ, and r²SCAN at one other k-point lined up the sheet and the film's middle by the potentials at their atoms. The insulator's edges are medians over 6 cells of the glass alone, which PET-MAD quenched and r²SCAN relaxed. They are from PBE0 with 1/ε∞ of exact exchange, in one snapshot of PET-MAD's zero-point and 300 K vibrations. The sheet is cut from the 2H crystal, as r²SCAN+rVV10 relaxes that. Its edges are the free sheet's in HSE06, each moved as spin–orbit coupling moves r²SCAN's. The code is our DFT code, but for the crystal, the spin–orbit shifts and the glass's ε∞, which are VASP's.", "check_against_measurements": {"summary": "This method failed its check, against 20 barriers for holes by photoemission on MoS₂ and WS₂ of one or more layers. A change of insulator was 1.31 eV off (root mean square), where 0.5 was allowed and predicting no change gives 1.28. The values were 1.0 eV off, and the worst, one each of TiO₂ and ZnO, 2.5 eV. Three changes of channel on silica were 0.95 eV off, against 0.57. Six conduction edges by internal photoemission were from 0.4 eV too low to 1.4 eV too high. These figures are from before hydrogen was tethered to the anions in the melt. The channel's gap, which the barrier for electrons subtracts, is unchecked, as are the density, the permittivity and the bonds.", "properties": {}}, "caveats": ["The barriers rest on the dipoles of the film's faces, which the potential and the assumed amount of hydrogen set, and the standard errors leave that out. The potential feels no long-range field, and nothing keeps a film unpolarised. So a stack's barriers are for the film's middle, between faces whose own can differ by 2 eV. An insulator that is grown on a sheet may meet it quite differently, and its screening of the sheet's gap isn't included.", "A stack has a gap if r²SCAN gives it over 0.3 eV at its one k-point. The others are averaged in, and the mean is unsound if they are the majority.", "By our own rule, a cell is partly crystallised if its cations' strongest Bragg peak is over half a perfect crystal's. Glassy ones have 0.15 to 0.4 of it, and some lie between.", "The hybrid's gaps of these glasses can miss those of real films by about 2 eV either way. Silica's is 9.9 eV against a measured 8.9 (Afanas'ev and Stesmans, 2000).", "The quick quench leaves defects in some films, such as molecules of water, or silicon with under four anions."], "this_stack": {"electron_barrier_ev": 1.182, "hole_barrier_ev": 3.445, "r2scan_gap_at_one_k_point_ev": 2.257}, "mean_of_all_stacks": {"electron_barrier_ev": 1.504, "hole_barrier_ev": 3.123, "percent_with_a_gap": 100.0}, "partly_crystallised": false, "strongest_bragg_peak_of_the_cations": 0.256, "closest_pair_across_without_hydrogen": {"atoms": "Se–O", "angstrom": 2.92}, "hydrogens_on_no_anion": 0, "oxygens_with_two_or_more_hydrogens": 0, "quench_ps": 14.1, "structure_from_learned_potential": {"lattice_angstrom": [[11.424, 0.0, 0.0], [-5.712, 9.894, 0.0], [0.0, 0.0, 24.953]], "sites_fractional": [["W", 0.1626, 0.6726, 0.0654], ["Se", 0.8277, 0.3388, 0.0001], ["Se", 0.8314, 0.3401, 0.1309], ["W", 0.3273, 0.0039, 0.0655], ["Se", 0.9957, 0.6727, 0.999], ["Se", 0.9963, 0.6723, 0.1327], ["W", 0.1621, 0.1718, 0.0662], ["Se", 0.8284, 0.8385, 0.9999], ["Se", 0.8289, 0.8386, 0.1333], ["W", 0.3289, 0.5053, 0.0658], ["Se", 0.995, 0.1704, 0.9995], ["Se", 0.996, 0.1732, 0.1328], ["W", 0.4946, 0.8384, 0.0665], ["Se", 0.1628, 0.5058, 0.9985], ["Se", 0.1621, 0.5055, 0.1321], ["W", 0.4943, 0.3385, 0.066], ["Se", 0.1614, 0.0049, 0.999], ["Se", 0.1623, 0.0056, 0.1329], ["W", 0.6619, 0.672, 0.0665], ["Se", 0.3284, 0.3383, 0.9992], ["Se", 0.3282, 0.3389, 0.1327], ["W", 0.8288, 0.0052, 0.0668], ["Se", 0.4961, 0.6726, 0.9996], ["Se", 0.4947, 0.6716, 0.1331], ["W", 0.6609, 0.1715, 0.0664], ["Se", 0.3296, 0.8384, 0.9987], ["Se", 0.3276, 0.8382, 0.1326], ["W", 0.8293, 0.5071, 0.0659], ["Se", 0.4952, 0.1717, 0.9994], ["Se", 0.4926, 0.1706, 0.1319], ["W", 0.9956, 0.8388, 0.0662], ["Se", 0.6618, 0.5057, 0.9996], ["Se", 0.6616, 0.5042, 0.133], ["W", 0.9971, 0.3389, 0.0652], ["Se", 0.6621, 0.0053, 0.9999], ["Se", 0.6615, 0.0061, 0.1336], ["O", 0.3045, 0.2697, 0.6835], ["O", 0.7961, 0.3002, 0.6912], ["O", 0.13, 0.6106, 0.8544], ["Al", 0.2074, 0.9587, 0.4244], ["O", 0.6974, 0.4917, 0.501], ["O", 0.227, 0.3054, 0.4771], ["O", 0.5332, 0.1251, 0.3308], ["O", 0.5827, 0.9965, 0.6819], ["Hf", 0.379, 0.9155, 0.3292], ["Hf", 0.3064, 0.086, 0.7273], ["O", 0.1728, 0.3166, 0.8384], ["O", 0.7899, 0.236, 0.3275], ["Hf", 0.921, 0.5199, 0.715], ["O", 0.3816, 0.7372, 0.7284], ["Hf", 0.5616, 0.4152, 0.7064], ["O", 0.0864, 0.1586, 0.2772], ["O", 0.066, 0.487, 0.5677], ["Hf", 0.3566, 0.3888, 0.6122], ["O", 0.9713, 0.9989, 0.5396], ["O", 0.5216, 0.8646, 0.3553], ["Hf", 0.091, 0.2028, 0.5316], ["O", 0.2957, 0.902, 0.7386], ["Hf", 0.2617, 0.3547, 0.7608], ["O", 0.3324, 0.543, 0.5691], ["O", 0.5116, 0.2201, 0.7294], ["O", 0.5848, 0.6699, 0.3463], ["Hf", 0.4808, 0.7113, 0.4068], ["O", 0.5358, 0.5322, 0.6501], ["Hf", 0.0653, 0.4234, 0.8362], ["O", 0.3995, 0.8346, 0.8409], ["O", 0.7678, 0.0253, 0.2769], ["O", 0.9586, 0.1454, 0.4629], ["O", 0.0577, 0.7963, 0.4222], ["O", 0.3766, 0.266, 0.2602], ["O", 0.4609, 0.9445, 0.2575], ["O", 0.8683, 0.8354, 0.3321], ["Hf", 0.8507, 0.5166, 0.4505], ["O", 0.8339, 0.4704, 0.6002], ["Al", 0.2766, 0.3746, 0.413], ["O", 0.4292, 0.7918, 0.4712], ["O", 0.9795, 0.6532, 0.514], ["Al", 0.0088, 0.8596, 0.651], ["O", 0.3907, 0.3521, 0.3702], ["Al", 0.9073, 0.2428, 0.7268], ["O", 0.925, 0.2251, 0.5474], ["O", 0.6846, 0.385, 0.3962], ["Hf", 0.3776, 0.8563, 0.6705], ["O", 0.7982, 0.3527, 0.5017], ["O", 0.2571, 0.006, 0.303], ["O", 0.7977, 0.7456, 0.5171], ["O", 0.4912, 0.4148, 0.5538], ["O", 0.6813, 0.0214, 0.5078], ["O", 0.3827, 0.0378, 0.6445], ["O", 0.9475, 0.3859, 0.7709], ["Hf", 0.9616, 0.2095, 0.3118], ["O", 0.135, 0.0053, 0.6838], ["O", 0.4831, 0.1586, 0.5233], ["Hf", 0.0786, 0.1497, 0.6612], ["O", 0.6745, 0.2635, 0.227], ["Hf", 0.4928, 0.9973, 0.4771], ["O", 0.9776, 0.4686, 0.4146], ["Hf", 0.7305, 0.8874, 0.3381], ["O", 0.0893, 0.8577, 0.5862], ["Al", 0.1897, 0.5135, 0.6209], ["O", 0.287, 0.5353, 0.3984], ["Hf", 0.4821, 0.6453, 0.6987], ["Hf", 0.5972, 0.5019, 0.3697], ["O", 0.2695, 0.1848, 0.7818], ["O", 0.2237, 0.726, 0.34], ["O", 0.1241, 0.2609, 0.3742], ["Hf", 0.2447, 0.1857, 0.3179], ["Hf", 0.6031, 0.1774, 0.666], ["Hf", 0.0042, 0.8429, 0.508], ["O", 0.5591, 0.3188, 0.6335], ["O", 0.6657, 0.7836, 0.7202], ["O", 0.5076, 0.5547, 0.4429], ["Al", 0.0248, 0.0936, 0.4086], ["O", 0.0495, 0.6674, 0.7678], ["Hf", 0.4191, 0.7428, 0.5572], ["Hf", 0.7478, 0.9618, 0.6897], ["O", 0.5977, 0.7623, 0.5355], ["Hf", 0.3109, 0.043, 0.5668], ["O", 0.0633, 0.4112, 0.3043], ["Hf", 0.7796, 0.9097, 0.4957], ["O", 0.493, 0.7758, 0.6333], ["O", 0.2344, 0.5195, 0.784], ["O", 0.0747, 0.2493, 0.7265], ["O", 0.2379, 0.1722, 0.5814], ["O", 0.6843, 0.8457, 0.4251], ["O", 0.6521, 0.1395, 0.4299], ["O", 0.7892, 0.6322, 0.4077], ["O", 0.937, 0.9204, 0.4418], ["Hf", 0.0248, 0.6315, 0.5909], ["O", 0.7462, 0.5066, 0.7291], ["O", 0.6411, 0.476, 0.2952], ["Hf", 0.6418, 0.1062, 0.2696], ["O", 0.0377, 0.4782, 0.6635], ["Al", 0.6681, 0.2344, 0.3717], ["O", 0.2938, 0.4938, 0.6703], ["O", 0.9342, 0.3033, 0.8882], ["Hf", 0.8196, 0.2008, 0.4781], ["O", 0.9092, 0.9428, 0.6542], ["O", 0.3641, 0.9709, 0.4137], ["Al", 0.916, 0.7956, 0.3913], ["Hf", 0.1288, 0.5374, 0.3624], ["Hf", 0.2573, 0.7156, 0.7921], ["O", 0.1648, 0.0663, 0.3902], ["O", 0.9776, 0.6943, 0.6649], ["O", 0.8818, 0.0635, 0.3692], ["O", 0.6912, 0.206, 0.5931], ["O", 0.2068, 0.9845, 0.4949], ["O", 0.2389, 0.703, 0.618], ["O", 0.1384, 0.31, 0.6064], ["Hf", 0.5952, 0.5868, 0.5133], ["Hf", 0.8972, 0.3233, 0.6083], ["O", 0.9, 0.1667, 0.6553], ["O", 0.8083, 0.0769, 0.751], ["Hf", 0.6417, 0.3437, 0.5567], ["O", 0.3918, 0.9109, 0.5507], ["O", 0.465, 0.4904, 0.7518], ["H", 0.4736, 0.3189, 0.2643], ["H", 0.2852, 0.0203, 0.2658], ["H", 0.6458, 0.5386, 0.2683], ["H", 0.7016, 0.3484, 0.2447], ["H", 0.8614, 0.2425, 0.9105], ["H", 0.018, 0.6445, 0.8047], ["H", 0.1393, 0.2268, 0.8523], ["H", 0.4875, 0.9053, 0.8303]]}, "structure_after_r2scan": {"lattice_angstrom": [[11.424, 0.0, 0.0], [-5.712, 9.894, 0.0], [0.0, 0.0, 24.953]], "sites_fractional": [["W", 0.1502, 0.724, 0.0738], ["Se", 0.818, 0.3917, 0.0068], ["Se", 0.8187, 0.3929, 0.1404], ["W", 0.3162, 0.057, 0.0733], ["Se", 0.9838, 0.725, 0.0071], ["Se", 0.9837, 0.724, 0.141], ["W", 0.1507, 0.224, 0.0751], ["Se", 0.8165, 0.8912, 0.0079], ["Se", 0.8174, 0.8901, 0.1421], ["W", 0.3169, 0.5575, 0.0746], ["Se", 0.9839, 0.223, 0.0085], ["Se", 0.9841, 0.2252, 0.1422], ["W", 0.4824, 0.8899, 0.0747], ["Se", 0.1505, 0.557, 0.007], ["Se", 0.1502, 0.558, 0.1413], ["W", 0.4828, 0.391, 0.0739], ["Se", 0.1492, 0.058, 0.0072], ["Se", 0.1512, 0.0569, 0.1415], ["W", 0.65, 0.7247, 0.0748], ["Se", 0.3157, 0.3906, 0.0075], ["Se", 0.3176, 0.3912, 0.1417], ["W", 0.8176, 0.057, 0.0754], ["Se", 0.4834, 0.7243, 0.0077], ["Se", 0.483, 0.7241, 0.1419], ["W", 0.651, 0.226, 0.0741], ["Se", 0.3172, 0.8901, 0.0068], ["Se", 0.3153, 0.8911, 0.1408], ["W", 0.8173, 0.558, 0.0738], ["Se", 0.484, 0.2248, 0.0067], ["Se", 0.4821, 0.2239, 0.1395], ["W", 0.9835, 0.8911, 0.0745], ["Se", 0.65, 0.5585, 0.0074], ["Se", 0.65, 0.5566, 0.1412], ["W", 0.9842, 0.3913, 0.0742], ["Se", 0.6509, 0.0574, 0.0083], ["Se", 0.6496, 0.0583, 0.1411], ["O", 0.3076, 0.2572, 0.681], ["O", 0.8008, 0.2853, 0.6884], ["O", 0.1328, 0.5982, 0.8509], ["Al", 0.2165, 0.9486, 0.4226], ["O", 0.7015, 0.4796, 0.4984], ["O", 0.2357, 0.2924, 0.4755], ["O", 0.5324, 0.1035, 0.3293], ["O", 0.585, 0.9837, 0.6807], ["Hf", 0.3816, 0.8949, 0.3285], ["Hf", 0.3094, 0.0725, 0.725], ["O", 0.1688, 0.2991, 0.8357], ["O", 0.7907, 0.2224, 0.322], ["Hf", 0.9243, 0.5041, 0.7116], ["O", 0.3806, 0.72, 0.7251], ["Hf", 0.5636, 0.401, 0.7042], ["O", 0.0932, 0.1428, 0.2768], ["O", 0.0715, 0.4762, 0.5638], ["Hf", 0.3605, 0.3765, 0.6096], ["O", 0.9778, 0.9865, 0.5373], ["O", 0.5279, 0.8515, 0.3544], ["Hf", 0.0959, 0.1893, 0.5282], ["O", 0.2992, 0.8891, 0.7367], ["Hf", 0.2624, 0.3395, 0.7588], ["O", 0.3392, 0.5325, 0.5661], ["O", 0.5138, 0.2069, 0.727], ["O", 0.5897, 0.658, 0.3442], ["Hf", 0.4846, 0.697, 0.4048], ["O", 0.5391, 0.5192, 0.6481], ["Hf", 0.0658, 0.4102, 0.8341], ["O", 0.4069, 0.8185, 0.8378], ["O", 0.7718, 0.0131, 0.2743], ["O", 0.9651, 0.1284, 0.4604], ["O", 0.0667, 0.7868, 0.4195], ["O", 0.384, 0.2378, 0.259], ["O", 0.4619, 0.9215, 0.2572], ["O", 0.8761, 0.8266, 0.3303], ["Hf", 0.8502, 0.4979, 0.4494], ["O", 0.8375, 0.4572, 0.5977], ["Al", 0.2805, 0.3558, 0.4106], ["O", 0.4404, 0.7827, 0.4694], ["O", 0.9815, 0.6377, 0.5102], ["Al", 0.0124, 0.8454, 0.6483], ["O", 0.3963, 0.3387, 0.3674], ["Al", 0.9116, 0.2283, 0.7231], ["O", 0.934, 0.2198, 0.5404], ["O", 0.6873, 0.3705, 0.3931], ["Hf", 0.3818, 0.8438, 0.6687], ["O", 0.7957, 0.3351, 0.5019], ["O", 0.2448, 0.9731, 0.307], ["O", 0.8035, 0.735, 0.5138], ["O", 0.4979, 0.4044, 0.552], ["O", 0.696, 0.0197, 0.5022], ["O", 0.386, 0.0249, 0.6424], ["O", 0.9523, 0.3712, 0.7672], ["Hf", 0.9631, 0.193, 0.3073], ["O", 0.1388, 0.9917, 0.6804], ["O", 0.4874, 0.1465, 0.5209], ["Hf", 0.0823, 0.1353, 0.6569], ["O", 0.6484, 0.2504, 0.2324], ["Hf", 0.5069, 0.9902, 0.475], ["O", 0.9663, 0.4195, 0.4183], ["Hf", 0.7344, 0.8739, 0.3356], ["O", 0.0926, 0.8432, 0.5833], ["Al", 0.1938, 0.5014, 0.6172], ["O", 0.2927, 0.5173, 0.3986], ["Hf", 0.4854, 0.6314, 0.6969], ["Hf", 0.6034, 0.4902, 0.3665], ["O", 0.2708, 0.17, 0.7792], ["O", 0.2302, 0.7004, 0.3446], ["O", 0.1265, 0.2494, 0.3728], ["Hf", 0.252, 0.1679, 0.3159], ["Hf", 0.6076, 0.1648, 0.6642], ["Hf", 0.0082, 0.829, 0.5048], ["O", 0.5628, 0.3058, 0.6315], ["O", 0.6677, 0.7708, 0.7185], ["O", 0.5212, 0.5481, 0.4411], ["Al", 0.0294, 0.08, 0.4052], ["O", 0.0527, 0.6523, 0.7638], ["Hf", 0.4259, 0.7327, 0.5551], ["Hf", 0.7492, 0.9464, 0.6859], ["O", 0.6064, 0.7555, 0.5341], ["Hf", 0.3156, 0.0294, 0.5642], ["O", 0.0676, 0.3972, 0.3039], ["Hf", 0.7865, 0.903, 0.4921], ["O", 0.5005, 0.7654, 0.6312], ["O", 0.2374, 0.5047, 0.7819], ["O", 0.0783, 0.2355, 0.7221], ["O", 0.2428, 0.1595, 0.58], ["O", 0.6912, 0.8341, 0.4221], ["O", 0.6623, 0.1314, 0.4256], ["O", 0.7988, 0.6182, 0.405], ["O", 0.9428, 0.9073, 0.4384], ["Hf", 0.0281, 0.6177, 0.5878], ["O", 0.7491, 0.4903, 0.7254], ["O", 0.6573, 0.4745, 0.2935], ["Hf", 0.6396, 0.0903, 0.2653], ["O", 0.0405, 0.4639, 0.6592], ["Al", 0.6704, 0.2206, 0.367], ["O", 0.2981, 0.4821, 0.6665], ["O", 0.9317, 0.3011, 0.8868], ["Hf", 0.8392, 0.2056, 0.4685], ["O", 0.9119, 0.9276, 0.6517], ["O", 0.3724, 0.9586, 0.4129], ["Al", 0.9233, 0.7821, 0.3884], ["Hf", 0.1285, 0.5103, 0.3653], ["Hf", 0.262, 0.7023, 0.7901], ["O", 0.1755, 0.0606, 0.3904], ["O", 0.9815, 0.68, 0.6616], ["O", 0.8861, 0.0534, 0.3664], ["O", 0.6931, 0.1913, 0.5913], ["O", 0.2117, 0.9727, 0.493], ["O", 0.2446, 0.6913, 0.6151], ["O", 0.1418, 0.2976, 0.6031], ["Hf", 0.6024, 0.5783, 0.5122], ["Hf", 0.8999, 0.3082, 0.6032], ["O", 0.9033, 0.1521, 0.6503], ["O", 0.813, 0.062, 0.7466], ["Hf", 0.6431, 0.3301, 0.5546], ["O", 0.3995, 0.9006, 0.5485], ["O", 0.4662, 0.4758, 0.7495], ["H", 0.4674, 0.2387, 0.2512], ["H", 0.2111, 0.9403, 0.2712], ["H", 0.6429, 0.5165, 0.2627], ["H", 0.6853, 0.3394, 0.248], ["H", 0.8685, 0.2309, 0.9097], ["H", 0.0207, 0.6338, 0.8007], ["H", 0.1409, 0.2124, 0.8517], ["H", 0.4979, 0.8892, 0.8315]]}, "definitions": "The barrier for holes is the channel's valence edge less the insulator's, and that for electrons is the insulator's conduction edge less the channel's. By our own rule, the glass's valence edge passes over one filled level for every 20 anions, which in oxides usually puts it 0.2 to 0.7 eV under the highest, and with nitrogen can put it further. Its conduction edge passes over up to as many empty levels that are spread over fewer than ten atoms.", "run_times": ["r²SCAN and HSE06 on the channel in our DFT code, 2 runs (3 to 12 atoms): 24 to 45 s each on 16 vCPUs (AMD EPYC, Intel Xeon).", "melt, quench and vibrations of the glass with PET-MAD, 6 runs (116 atoms): 1,861 to 2,797 s each on 4 vCPUs (AMD EPYC).", "r²SCAN relaxation of the glass in our DFT code, 6 runs (116 atoms): 190 to 754 s each on 16 vCPUs (AMD EPYC, Intel Xeon).", "levels of the glass in our DFT code, once with HSE06 and twice with dielectric-dependent PBE0, 6 runs (116 atoms): 586 to 992 s each on 16 vCPUs (AMD EPYC, Intel Xeon).", "melt and quench of the film with PET-MAD, 16 runs (128 atoms): 2,129 to 2,770 s each on 4 vCPUs (AMD EPYC).", "relaxation of the sheet on the film with PET-MAD and D3, 16 runs (164 atoms): 267 to 908 s each on 4 vCPUs (AMD EPYC, Intel Xeon).", "r²SCAN+rVV10 relaxation of the stack in our DFT code, 16 runs (164 atoms): 98 to 241 s each on 16 vCPUs (AMD EPYC, Intel Xeon)."]}